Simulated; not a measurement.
{"formula": "Y2CoMnO6", "space_group": "P2_1/c", "property": "relaxed structure and formation energy", "method": {"name": "r²SCAN+U (U = 2.3 eV on Co and 1.7 eV on Mn)", "program": "dft", "known_error": "On oxides and halides with a U in our tests, it missed measured formation enthalpies by 0.03 eV per atom and volumes by 1% on average. Its competing phases and elements may have used any of our builds. Put on one zero, their energies agreed within 0.13 meV per atom in nine of ten, but about one magnetic run in fifty ended in another state."}, "notes": ["A learned potential took the relaxation's first steps, and DFT finished it. No distortion of lower symmetry was looked for, except any that an order of spins or orbitals brings, so the crystal may be unstable against one.", "The hull is built from a list of measured and predicted phases of these elements, in the same method. Most of those were relaxed by a learned potential and then loosely by DFT, which in a few left the potential's cell as it was.", "The energies of the metals with a U, and of O₂, F₂ and Cl₂, each have a shift that is fitted to measured formation enthalpies.", "A label such as O1 counts that element's sites, in the structure's order.", "The formation energy is relative to hcp Y (ferromagnetic in r²SCAN, unlike the real metal; the moments lower that metal by about 40 meV per Y atom), Co's fitted energy, Mn's fitted energy and O₂'s fitted energy.", "Our list of phases has no other structure of this formula, so none was compared.", "In our tests on oxides, the gap in r²SCAN with a U missed measured ones by 0.5 eV on average, and was about as often too wide as too narrow.", "r²SCAN+U can choose the wrong magnetic order, or give one to a crystal that really has none."], "caution": "Some of these results are doubtful; see the notes after them.", "structure": {"cell": {"a": 5.243, "b": 5.578, "c": 9.137, "beta": 124.7}, "sites": [["Y", "4e", 0.2294, 0.0718, 0.749], ["Co", "2a", 0, 0, 0], ["Mn", "2d", 0.5, 0, 0.5], ["O", "4e", 0.1517, 0.186, 0.4481], ["O", "4e", 0.2616, 0.7095, 0.4417], ["O", "4e", 0.3679, 0.0377, 0.2592]], "relaxed_in": "r²SCAN+U (U = 2.3 eV on Co and 1.7 eV on Mn)", "before_relaxation": {"source": "a calculated one from the Materials Project", "space_group": "P2_1/c", "cell": {"a": 5.226, "b": 5.572, "c": 9.097, "beta": 124.75}, "sites": [["Y", "4e", 0.2298, 0.0733, 0.7496], ["Co", "2a", 0, 0, 0], ["Mn", "2d", 0.5, 0, 0.5], ["O", "4e", 0.1505, 0.1865, 0.4488], ["O", "4e", 0.2636, 0.7082, 0.4441], ["O", "4e", 0.3633, 0.0343, 0.257]]}}, "values": {"formation_energy_eV_per_atom": -2.872, "energy_above_hull_meV_per_atom": 0, "band_gap_eV": 1.85, "gap_is_direct": false, "least_direct_gap_eV": 2.11, "density_g_per_cm3": 5.86, "volume_Å3_per_atom": 10.98, "magnetic_order": "ferromagnetic", "kind_of_order_is_decided_in_this_method": true, "net_moment_μB_per_formula_unit": 6.0, "dimensions_of_bonding": 3, "is_polar": false, "nearest_neighbours_Å": {"Mn–O": 1.91, "Co–O": 2.04, "Y–O": 2.24}, "neighbours": {"Y": "8 O at 2.24 to 2.67 Å [1 more O at 3.15 Å]", "Co": "6 O (2 at 2.04 and 4 at 2.09 Å) [CoO₆ octahedron, angles 87 to 93°]", "Mn": "6 O (4 at 1.91 and 2 at 1.93 Å) [MnO₆ octahedron]", "O1": "1 Mn at 1.91 Å, 1 Co at 2.09 Å and 3 Y (1 at 2.28, 1 at 2.48 and 1 at 2.62 Å)", "O2": "1 Mn at 1.93 Å, 1 Co at 2.09 Å and 3 Y (1 at 2.29, 1 at 2.46 and 1 at 2.67 Å)", "O3": "1 Mn at 1.91 Å, 1 Co at 2.04 Å and 2 Y at 2.24 and 2.28 Å"}, "shortest_distances_of_other_pairs_Å": {"Y–Co": 3.04, "Y–Mn": 3.05, "Y–Y": 3.69, "Co–Mn": 3.76}, "lowest_mixture_of_other_formulas": [{"formula": "Y2O3", "space_group": "Ia-3", "share_of_atoms": 0.333, "formation_energy_eV_per_atom": -3.96, "structure_is_from": "the Materials Project"}, {"formula": "YMn2O5", "space_group": "Pbam", "share_of_atoms": 0.267, "formation_energy_eV_per_atom": -2.673, "structure_is_from": "the Materials Project"}, {"formula": "Co3O4", "space_group": "Fd-3m", "share_of_atoms": 0.233, "formation_energy_eV_per_atom": -1.309, "structure_is_from": "the Materials Project"}, {"formula": "YMnO3", "space_group": "P6_3cm", "share_of_atoms": 0.167, "formation_energy_eV_per_atom": -3.046, "structure_is_from": "the Materials Project"}], "energy_above_that_mixture_meV_per_atom": -25}, "measured": ["The measured magnetic order is ferromagnetic, with a small antiferromagnetic canting, at 2 K, by neutron diffraction, on a powder (Blasco et al., Physical Review B, 2016).", "The measured Curie temperature is about 75 K, by magnetic measurements, on a polycrystal (Zhang et al., Journal of Electronic Materials, 2014).", "The measured Weiss temperature is 83 K, from the magnetic susceptibility, on a polycrystal (Sharma et al., arXiv:1303.6921, 2013).", "A real order can be non-collinear, or repeat over a longer distance than any of the few arrangements that are calculated."], "notes_on_the_results": {"notes": ["Through its 8 O, Y shares faces with 1 Co and 1 Mn, edges with 4 Y, 2 Co and 2 Mn, and corners with 6 Y, 1 Co and 1 Mn. Through its 6 O, Co shares faces with 2 Y, edges with 4 Y, and corners with 2 Y and 6 Mn. Through its 6 O, Mn shares faces with 2 Y, edges with 4 Y, and corners with 2 Y and 6 Co.", "The relaxed crystal is itself among the listed phases, one from the Materials Project, and the Materials Project or the COD lists a sample in its space group.", "Occupations of the d shells' natural orbitals, out of 1 for each spin, with U = 2.3 eV on Co and 1.7 eV on Mn: Co, majority 1.00 × 2, 0.99, 0.98, 0.97 and minority 0.98 × 2, 0.14, 0.13, 0.05; Mn, majority 0.99 × 3, 0.52 × 2 and minority 0.31, 0.29, 0.13, 0.12, 0.11.", "The electrons with a U may settle in several states, and this is the lowest that a search found in this cell.", "The band gap is indirect, from the zone-boundary point k = (0.5, 0, 0) to the zone-boundary point k = (0.5, 0.5, −0.5). Both edges of the gap belong to the majority spin. The least direct gap within one spin lies at the zone-boundary point k = (0, 0.5, 0.5). Here k is in the reciprocal axes of the conventional cell."]}, "run_times": {"relaxation_and_ground_state": ["r²SCAN+U single point, 12 runs (20 atoms): from 9 s (24 k-points, spin-polarised, light settings) to 65 s (48 k-points, spin-polarised) on 4 vCPUs, summing to 4.6 min.", "r²SCAN+U single point, 20 runs (spin-polarised): from 11 s (20 atoms, 48 k-points, light settings) to 64 s (40 atoms, 100 k-points) on 16 vCPUs (AMD EPYC), summing to 9.0 min.", "r²SCAN+U search for the lowest filling of the orbitals, 2 runs (20 atoms, 12 k-points, spin-polarised, light settings): 14 s to 3.5 min each on 4 vCPUs (AMD EPYC).", "r²SCAN+U relaxation, 4 runs (spin-polarised): from 18 s (20 atoms, 48 k-points, 4 steps) to 57 s (40 atoms, 24 k-points, 5 steps) on 16 vCPUs (AMD EPYC), summing to 2.4 min.", "r²SCAN+U single point with band energies, 3 runs (20 atoms, 200 k-points, spin-polarised): from 24 s (bands at 72 k-points) to 30 s (bands at 115 k-points) on 16 vCPUs (AMD EPYC), summing to 78 s.", "Together these used 3.9 vCPU-hours."]}}